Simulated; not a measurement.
{"property": "capture of carriers at a defect's level", "host": "wurtzite GaN", "formula": "GaN", "space_group": "P6_3mc", "defect": "Be on a site of Ga next to Li on a site of Ga", "symbol": "Be_Ga–Li_Ga", "level": "(0/-1)", "method": "Every value is calculated by DFT, and not measured, in our plane-wave PAW DFT code. Each is under its method's name: the screened hybrid HSE06; DD-r²SCAN, which is r²SCAN with a share of 1/ε∞ = 0.184 of unscreened exact exchange; the middle-range hybrid HISS; or plain r²SCAN, whose gap is too narrow. The cell has 156 sites, on r²SCAN's lattice, with one mean-value k-point and smooth cutoffs centred on 480 eV (HSE06 and HISS) and 510 eV (DD-r²SCAN and r²SCAN). Each charge's start came from a search of many sites, shapes and spins in r²SCAN and HSE06, on an earlier build. HSE06 relaxed those starts. To find two states that a downhill path joins, one charge's structure is then given the other charge and relaxed. Each method relaxed both states at those spins, and followed each along the line through the minima, with closed shells kept unpolarised. Lower electronic states were searched for at both minima's structures, and not at the other points. The points take a looser SCF tolerance than the default, which moved a test's energy by under 0.2 meV. Where the carrier leaves its orbital on the defect, the difference of the two curves is extended as a straight line. Levels have Kumagai and Oba's correction (Phys. Rev. B 89, 195205), and count from that method's own band edges. The ions beyond the cell are added, as a second vibration that a point charge displaces, to the relaxation energies, Huang–Rhys factors, light, barriers and cross-sections. Cross-sections follow Alkauskas, Yan and Van de Walle (Phys. Rev. B 90, 075202), on each method's anharmonic curves. All take HSE06's electron–phonon coupling with the bands within 26 meV of the edge, uncorrected for the cell's charge, and a point charge's Sommerfeld factor at HSE06's harmonic mean mass. That analysis is by our own code. There is no spin–orbit coupling, dispersion term, vibrational entropy or narrowing of the gap by vibrations.", "lab_check": {"result": "This kind missed most of the marks that were set before it was compared with measurements. Only its levels passed. The figures are HSE06's, mostly for Si, Ge and GaN, and no gate oxide or silicon nitride was checked.", "levels": "Passed in HSE06 and DD-r²SCAN, and missed in the other two. 55 of 57 were found, and missed by 0.13 eV on average (10% of the gap), and by up to 0.67. DD-r²SCAN's missed by 0.13, HISS's by 0.18 and r²SCAN's by 0.28. Differences within a host missed by 0.14 eV, which is 90% of their mean size, though those over 0.2 eV had the right sign in 93% of pairs. The only three in oxides (Ga₂O₃ and ZnO) were all about 0.4 eV too shallow (34 to 71% of their depth). HSE06's gaps of GaN and AlN are 8% too narrow, and the other hybrids' 5 to 16% too wide. Oxides' gaps may be further off.", "relaxation_energies": "Missed. 20 were too large by 0.17 eV on average (53% of the measured mean), as an offset and not a factor, and the other hybrids' were larger still. In GaN about 0.07 eV of that comes from how the measured ones are defined. Changes within a host were good to 28%, and those over 0.1 eV had the right sign in 96% of pairs. Ten phonon energies were 37% too low, largely as they leave out the ions beyond the cell.", "light": "Missed. All 16 energies were too low, by 0.45 eV on average (17%; DD-r²SCAN's missed by 12% and HISS's by 11%) and by up to 1.3 in ZnO, though changes over 0.2 eV within a host all had the right sign. Ten widths in GaN were within 11% on average, but their order was unreliable.", "cross_sections": "Missed badly. 30 of 44 got a value. The 16 that release under three times their relaxation energy were off by a median factor of 10, and by up to 10⁵. The other 14 were off by a median factor of about 6,000, and by up to 10¹⁰ or more, nearly all too low, as were all 7 at attractive centres.", "barriers": "Missed. The cross-sections' own had a value for only 11, which missed by 0.02 eV on average, or as much as their size. Of the 16 classical barriers on the curves, 8 were under 0.1 eV, and the rest were 0.12 to 2.3 eV. So a high barrier or a small cross-section here doesn't show that the real capture is slow."}, "known_error": "A random sample, of 69 levels of 25 defects, was repeated in HSE06 in a cell about twice as large, at one k-point. In gaps over 2 eV the levels moved by 0.3% of the gap on average, the relaxation energies by 1.5% of their mean and the barriers by 5% of theirs. In narrower gaps those were 1.3%, 7% and 27%, the last mostly in a few cases. Cross-sections typically moved under twofold, but at worst by over 10⁵ (in Ge). By the later, fuller set of those repeats, about one in nine distances between the minima, and one in seven Huang–Rhys factors, moved by 10% or more. Searching 26 crossings in all coordinates changed their barriers by about 20% of their mean, and lowered 5 by over 0.1 eV. In a small cell, VASP's HSE06 repeated 172 sums of the two relaxation energies to 0.3% of their mean in the wider gaps, and to 0.5% in the narrower. In one more it ended in another electronic state, and was 55% higher. A barrier that rests on an extended curve is rough. Searching 61 defects again, with three times the random moves, found a lower state at 7 of their 183 stable charges (4%).", "definitions": "Q is the mass-weighted distance along the straight line from the higher charge's minimum (x = 0) to the lower's (x = 1). A charge's relaxation energy is its energy at the other's structure above its own minimum. Its phonon energy is from the cell's curvature along Q about that minimum, and its Huang–Rhys factor counts the phonons in its relaxation. A barrier on the curves is the least classical energy at which the two states meet, with the carrier at its band's edge. Tunnelling or a crossing off the line can make a real activation energy far lower, and a repulsive centre's field adds to it. Marcus's is (released − λ)²/4λ, for the mean relaxation energy λ, where the two are within twofold. A capture is inverted if it releases more than the final charge's relaxation energy. Light's energies are vertical ones, between the level and that band's edge. They're given where they lie in the gap and both charges keep the carrier on the defect, and don't show that it glows. A width is at half height, for a Gaussian. It takes one vibration along the line for all those in the cell, and so is narrower than they would give wherever soft and stiff ones both take part. A cross-section is for direct capture by many phonons alone, into one final structure, and is the coefficient over √(3kT/m), with the density-of-states mass. It leaves out capture through excited or hydrogen-like states, other vibrations, Auger capture and light, so a real one can be far larger. The carrier is taken to be in its band, though many oxides trap holes by themselves. A host's atom between the sites, with an empty site beside it, has sometimes just swung aside by about 1 Å, with its bonds whole. A small v is a vacancy.", "notes_with_values_in_HSE06_unless_they_name_another_method": ["Some of these results are doubtful; see the notes after them."], "band_gap_eV": {"HSE06": 3.21, "DD-r²SCAN": 3.69, "HISS": 4.06, "r²SCAN": 2.36}, "level_above_valence_band_eV": {"HSE06": 0.43, "DD-r²SCAN": 0.71, "HISS": 0.81, "r²SCAN": 0.09}, "distance_between_the_minima_u½Å": {"HSE06": 1.79, "DD-r²SCAN": 1.84, "HISS": 1.93, "r²SCAN": 1.2}, "longest_move_of_an_atom_Å": {"HSE06": 0.16, "DD-r²SCAN": 0.16, "HISS": 0.18, "r²SCAN": 0.11}, "part_of_each_relaxation_energy_from_ions_beyond_the_cell_eV": 0.14, "states": [{"charge": 0, "net_spin_μB": 1, "structure_in_HSE06": "One Be lies on a 4-fold site of Ga, with 4 N at 1.80 to 1.81 Å. One Li lies on a 4-fold site of Ga, with 4 N at 1.94 to 2.25 Å. Those two atoms are 3.19 Å apart.", "relaxation_is_a_rough_one_from_an_extended_curve_in": "HSE06 and DD-r²SCAN", "relaxation_energy_eV": {"HSE06": 0.58, "DD-r²SCAN": 0.61, "HISS": 0.76}, "phonon_energy_meV": {"HSE06": 34, "DD-r²SCAN": 35, "HISS": 37}, "Huang_Rhys_factor": {"HSE06": 14.0, "DD-r²SCAN": 15.0, "HISS": 18.0}}, {"charge": -1, "net_spin_μB": 2, "structure_in_HSE06": "One Be lies on a 4-fold site of Ga, with 4 N at 1.79 to 1.82 Å. One Li lies on a 4-fold site of Ga, with 4 N at 1.92 to 2.35 Å. Those two atoms are 3.29 Å apart.", "relaxation_energy_eV": {"HISS": 0.86, "r²SCAN": 0.19}, "phonon_energy_meV": {"HSE06": 40, "DD-r²SCAN": 41, "HISS": 43}, "Huang_Rhys_factor": {"HSE06": 13.0, "DD-r²SCAN": 15.0, "HISS": 18.0}}], "electron_capture": {"reaction": "Be_Ga–Li_Ga(0) + e⁻ → Be_Ga–Li_Ga(-1)", "centre": "neutral", "energy_released_eV": {"HSE06": 2.79, "DD-r²SCAN": 2.98, "HISS": 3.25, "r²SCAN": 2.27}, "barrier_rests_on_an_extended_curve_in": "HSE06, DD-r²SCAN and HISS", "barrier_on_the_curves_eV": {"HSE06": "1.1 to 1.8, by whether the extension is straight or follows the carrier's eigenvalue, whose 1.1 is usually the nearer", "DD-r²SCAN": "1.3 to 1.7, by whether the extension is straight or follows the carrier's eigenvalue, whose 1.3 is usually the nearer"}, "Marcus's_barrier_eV": {"HSE06": 2.01, "DD-r²SCAN": 2.05, "HISS": 1.82}, "emitted_light_eV": {"HSE06": 2.17, "DD-r²SCAN": 2.27, "HISS": 2.38, "r²SCAN": 2.08}, "its_width_at_0_K_eV": {"HISS": 0.47}, "absorbed_light_that_frees_the_carrier_eV": {"HISS": 4.01}, "no_cross_section": "No usable electron–phonon coupling was obtained."}, "hole_capture": {"reaction": "Be_Ga–Li_Ga(-1) + h⁺ → Be_Ga–Li_Ga(0)", "centre": "attractive", "energy_released_eV": {"HSE06": 0.43, "DD-r²SCAN": 0.71, "HISS": 0.81, "r²SCAN": 0.09}, "barrier_rests_on_an_extended_curve_in": "HSE06, DD-r²SCAN and HISS", "barrier_on_the_curves_eV": {"HSE06": 0.01, "DD-r²SCAN": 0.0, "HISS": 0.0}, "Marcus's_barrier_eV": {"HSE06": 0.01, "DD-r²SCAN": 0.0, "HISS": 0.0}, "emitted_light_eV": {"HISS": 0.05}, "absorbed_light_that_frees_the_carrier_eV": {"HSE06": 1.04, "DD-r²SCAN": 1.42, "HISS": 1.68, "r²SCAN": 0.29}, "no_cross_section": "No usable electron–phonon coupling was obtained."}, "agreement_between_methods": {"the_level_lies": {"in the gap's lower half": "HSE06, DD-r²SCAN, HISS and r²SCAN"}, "the_electron's_capture_is": {"inverted": "HSE06, DD-r²SCAN and HISS"}, "the_hole's_capture_is": {"not inverted": "HSE06", "inverted": "DD-r²SCAN and HISS"}, "range_of_λ_among_the_hybrids_as_percent_of_its_mean": 31}, "atoms_in_HSE06": {"orbital_that_takes_the_carrier": "By Löwdin's projections at x = 0.5 and one k-point, which can make like atoms differ, it has 62% on N6 (mostly p), 7% on N8 (mostly p) and 6% on N9 (mostly p), and 8% on the half of the atoms that is furthest from the defect.", "bonds_and_near_distances_that_change_most_Å_from_0_to_-1": ["N6–Li1 2.183 → 1.917", "N2–Li1 2.133 → 2.258", "N7–Li1 2.250 → 2.346", "Ga1–N6 1.961 → 1.892", "N6–Ga3 1.950 → 1.891", "Ga2–N6 1.965 → 1.906"], "columns": "atom | place at x = 0, in Å from the defect's middle | move to x = 1, in Å | moments at x = 0 and 1, in μB | Bader charges likewise", "nearest_atoms": ["Be1 | -0.76 -1.41 0.06 | 0.01 0.01 -0.01 | 0.02 0.02 | 1.72 1.72", "Li1 | 0.76 1.41 -0.06 | 0.14 0.04 -0.08 | 0.03 0.04 | 0.89 0.88", "N1 | 0.72 -2.21 -0.57 | 0.01 0.01 0.00 | 0.00 0.00 | -1.80 -1.81", "N2 | -0.95 0.25 -0.63 | -0.01 -0.01 0.00 | 0.70 0.72 | -1.41 -1.39", "N3 | -0.76 -1.35 1.87 | 0.00 0.00 0.00 | 0.00 0.00 | -1.80 -1.80", "N4 | -2.26 -2.19 -0.58 | 0.00 -0.01 0.00 | 0.07 0.06 | -1.76 -1.77", "N5 | 0.83 3.27 -0.60 | -0.02 0.05 -0.01 | 0.02 0.04 | -1.74 -1.74", "N6 | 2.60 0.41 -0.68 | -0.12 0.06 0.06 | -0.68 0.04 | -1.31 -1.74", "N7 | 0.83 1.43 2.19 | 0.00 0.00 0.02 | 0.68 0.69 | -1.31 -1.30", "Ga1 | 2.35 -1.40 0.05 | 0.02 0.09 -0.04 | -0.02 0.00 | 1.68 1.68", "Ga2 | 2.43 0.51 -2.63 | 0.00 0.00 0.11 | -0.02 0.00 | 1.69 1.68", "Ga3 | 4.06 1.47 0.05 | -0.07 -0.06 -0.03 | -0.02 0.00 | 1.69 1.68", "N8 | 3.99 -2.24 -0.61 | 0.01 -0.02 0.01 | -0.06 0.00 | -1.66 -1.69", "N9 | 5.62 0.51 -0.61 | 0.01 0.00 0.01 | -0.04 0.00 | -1.67 -1.69"]}, "curves_in_HSE06": {"columns": "x | Q in u½Å | the cell's energy in eV above its own minimum, of Be_Ga–Li_Ga(0) | of Be_Ga–Li_Ga(-1). Brackets mark a point that the curve leaves out, as one charge's electrons are changing their state there or before it, and a dash one that wasn't obtained.", "points": ["-2.43 | -4.35 | 2.588 | (3.340)", "-1.77 | -3.17 | 1.393 | (2.091)", "-1.15 | -2.07 | 0.598 | (1.251)", "-0.57 | -1.02 | 0.146 | (0.753)", "0.00 | 0.00 | 0.000 | (0.473)", "0.25 | 0.45 | 0.027 | 0.301", "0.50 | 0.90 | 0.106 | 0.143", "0.75 | 1.34 | (0.217) | 0.037", "1.00 | 1.79 | (0.275) | 0.000", "1.49 | 2.67 | (0.450) | 0.160", "1.94 | 3.47 | (0.913) | 0.624", "2.37 | 4.24 | (1.709) | 1.427", "2.80 | 5.01 | (2.906) | 2.632"]}, "host_crystal": {"primitive_cell_Å": ["3.1839 0.0000 0.0000", "-1.5920 2.7574 0.0000", "0.0000 0.0000 5.1846"], "supercell_matrix": [[3, -1, 1], [-2, -3, 2], [1, -2, -2]], "nearest_image_Å": 12.6, "means_over_directions_in_r²SCAN": {"optical_permittivity": 5.43, "static_permittivity": 9.95, "mean_longitudinal_optical_phonon_meV": 91}, "masses_of_one_band_and_valley_in_HSE06": {"electron": {"density_of_states": 0.2, "harmonic_mean": 0.2}, "hole": {"density_of_states": 1.4, "harmonic_mean": 0.51}}}, "notes_on_the_results": {"notes_with_values_in_HSE06_unless_they_name_another_method": ["This Be_Ga–Li_Ga(0) lies 0.78 eV above the lowest that was found at that charge, and so is metastable. The level between the two charges' lowest states is at 1.21 eV from the valence band's edge.", "Be_Ga–Li_Ga(0) has opposed moments, and may be a broken-symmetry stand-in for its true spin state.", "Be_Ga–Li_Ga(-1) is never the lowest charge (a negative U), by at least 0.12 eV: 0 and -2 are equal at 1.08 eV from the valence band's edge.", "In HSE06, DD-r²SCAN and HISS Be_Ga–Li_Ga(-1) changes its electronic state on the way to the conduction band, probably as its remaining hole hops to the carrier's atom. Its curve is extended from before that change.", "In HSE06 and DD-r²SCAN the curves leave out one or more points at or between the minima, from where the energy or slope breaks from their trend, so barriers beyond that are less sure.", "In r²SCAN the two states didn't keep one localised orbital and their own minima along the line, so there are no curves."]}, "run_times": ["HSE06 relaxation and search for lower electronic states in our DFT code, 4 runs (156 atoms): 24 to 47 s each on one H100.", "HSE06 in our DFT code: both charges' relaxations, the points of both curves, and the searches for lower electronic states (156 atoms): 254 s on one H100.", "HSE06 relaxation of the perfect supercell, and band edges in the primitive cell, in our DFT code (156 atoms): 19 s on one H200.", "HSE06 electron–phonon couplings with the band edges in our DFT code (156 atoms): 85 s on one H100.", "DD-r²SCAN in our DFT code: both charges' relaxations, the points of both curves, and the searches for lower electronic states (156 atoms): 317 s on one H100.", "DD-r²SCAN relaxation of the perfect supercell, and band edges in the primitive cell, in our DFT code (156 atoms): 17 s on one H200.", "HISS in our DFT code: both charges' relaxations, the points of both curves, and the searches for lower electronic states (156 atoms): 334 s on one H100.", "HISS relaxation of the perfect supercell, and band edges in the primitive cell, in our DFT code (156 atoms): 28 s on one H200.", "r²SCAN in our DFT code: both charges' relaxations, the points of both curves, and the searches for lower electronic states (156 atoms): 1,611 s on 32 vCPUs (AMD EPYC 9755).", "r²SCAN relaxation of the perfect supercell, and band edges in the primitive cell, in our DFT code (156 atoms): 12 s on one H200."]}